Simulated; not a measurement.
{"formula": "Cs2CaTa2O7", "space_group": "I4/mmm", "property": "band gap", "method": {"name": "HSE06, without phonons or spin–orbit coupling, but for the values that name the coupling", "program": "dft", "known_error": "In our tests on 25 oxides of early transition metals to which it gave 2 to 4 eV, HSE06 missed the measured gap, mostly an edge of absorption, by 0.4 eV on average, and was usually too wide."}, "notes": ["The change that spin–orbit coupling makes to the gap is from HSE06 made self-consistent with it.", "Coordinates of k are in the reciprocal axes of the conventional cell."], "values": {"band_gap_eV": 3.56, "gap_type": "indirect", "valence_top_at": "zone-boundary point k = (0.5, 0.5, 0)", "conduction_bottom_at": "Γ", "least_direct_gap_eV": 4.24, "least_direct_gap_at": "zone-boundary point k = (0, 0, 1)", "band_gap_with_spin_orbit_eV": 3.55, "least_direct_gap_with_spin_orbit_eV": 4.15}, "structure": {"cell": {"a": 3.993, "c": 24.133}, "sites": [["Cs", "4e", 0, 0, 0.1909], ["Ca", "2a", 0, 0, 0], ["Ta", "4e", 0, 0, 0.4154], ["O", "2b", 0, 0, 0.5], ["O", "4e", 0, 0, 0.3383], ["O", "8g", 0, 0.5, 0.0758]], "relaxed_in": "r²SCAN", "starting_structure": "a calculated one from the Alexandria database"}, "ground_state": {"method": "r²SCAN", "program": "dft", "energy_above_hull_meV_per_atom": 28, "band_gap_eV": 2.57, "band_gap_with_spin_orbit_eV": 2.56, "magnetic_order": "none"}, "run_times": {"this_property": ["HSE06 single point with band energies, 2 runs (12 atoms): 6 s (25 k-points, bands at 2 k-points) and 13 s (49 k-points, bands at 4 k-points) on 16 vCPUs (Intel Xeon).", "HSE06+SOC single point with band energies (12 atoms, 25 k-points, bands at 2 k-points): 38 s on 16 vCPUs (Intel Xeon).", "Together these used 15 vCPU-minutes."]}}